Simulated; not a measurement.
{"material": "ZrO2 with La on 12.5% of the cation sites, Ti on 6.25% of the cation sites and compensating vacancies on 3.12% of the O sites, stress-free", "wanted": "its permittivity, stiffness and piezoelectric constants", "series": ["Fluorite oxides with 4 La on cation sites, 2 Ti on cation sites and 2 anion vacancies, in a cell of 32 formula units, stress-free: the host changes", "ZrO2 with 4 X on cation sites, 2 Ti on cation sites and 2 anion vacancies, in a cell of 32 formula units, stress-free: the element X changes", "ZrO2 with 4 La on cation sites, 2 X on cation sites and 2 anion vacancies, in a cell of 32 formula units, stress-free: the element X changes", "ZrO2 with 2n La on cation sites, n Ti on cation sites and n anion vacancies, in a cell of 32 formula units, stress-free: the number n changes"], "method": "Plane-wave PAW DFT in our DFT code, at 0 K, in a neutral periodic cell of 32 formula units, Zr26La4Ti2O62, with a smooth cutoff centred at 570 eV (510 in HSE06). Structures were searched with the learned potential PET-MAD, and relaxed on the forces of r²SCAN+rVV10. The cations are in one fixed quasi-random arrangement. Vacancies and guest anions are on the lowest sites that a search of each stress-free phase found. The search for the tetragonal phase leans against forms in which Hf and Zr lose their eighth bond, so such a form can lie lower. The cell's edges are relaxed and its angles held, but for the monoclinic one. Values in r²SCAN, PBEsol, LDA and HSE06 are each relaxed again in that functional, on its own lattice. Gaps are between the last filled and the first empty level on four k-points that include Γ, after a search for lower electronic states. Optical permittivities and Born charges are by perturbation theory, on k-points that our DFT code refines. The ions' harmonic response, the stiffness and the Berry phases are by finite differences on the k-point (¼, ¼, ¼), and in HSE06 on those four points.", "definitions": "Permittivities are relative and at fixed strain, stiffnesses are at fixed field, and piezoelectric constants are the proper ones. All are those of one domain, with no part from moving walls, hopping defects or a change of phase. Axes 1, 2 and 3 are x, y and z, which lie along or near each cell's a, b and c. In the polar phase a is the long axis, and c points along the polarisation as counted from the fluorite structure. The tetragonal phase has a cell like the fluorite's, and its fourfold axis is that of its largest shift, which is usually a. d33f is along c, with the plane across it clamped. A mean is a third of the trace. The effective polar frequency is that at which one vibration with all the Born charges' strength would give the ions' part of the permittivity. The shifts are means along axis 3, for a field or a strain along it, and linearity is tested only there. Coordinations are Hoppe's effective ones.", "known_errors": ["Mean errors of r²SCAN+rVV10 against measurements at room temperature, with marks that were set beforehand: monoclinic and polar fluorites' static permittivity, 17% on 4 values (mark 25%); bulk yttria-stabilised zirconia's static permittivity, 21% on 4 values (mark 20%) and 44% on 1 change with doping, which misses; doped tetragonal and cubic films' static permittivity, 41% on 6 values (mark 25%), which misses; yttria-stabilised zirconia's optical permittivity, 9% on 1 value (mark 10%).", "For HfO2 and its alloys alone, the sizes were off by these amounts: static permittivity −31 to +145% (8 values).", "For ZrO2 and its alloys alone, the sizes were off by these amounts: static permittivity −11 to +27% (6 values); optical permittivity +9% (1 value).", "Laboratories differ by up to about half on these permittivities. Stiffnesses, piezoelectric constants, strained films and uncompensated vacancies weren't checked against measurements.", "Against denser k-meshes, in one or two doped cells, the semilocal permittivities, stiffnesses and e33 moved by 0.2% at most, and the shears' e by under 2%, but the one k-point splits tetragonal HfO2's two equal principal values by up to 6%.", "In 16 polar cells VASP, along our DFT code's patterns of shifts, differed on average by 2.9% in the ions' part of ε33, 3.7% in e33 and 0.6% in C33.", "In 3 doped hafnias, the standard deviation between two or three quasi-random arrangements was 0 to 2% in the monoclinic phase's mean static permittivity, 1 to 5% in the polar one's, 18 to 39% in the tetragonal one's and 7 to 43% in e33.", "In 5 doped zirconias, the standard deviation between two or three quasi-random arrangements was 0 to 1% in the monoclinic phase's mean static permittivity, 1 to 10% in the polar one's, 2 to 7% in the tetragonal one's and 3 to 32% in e33."], "doubts": ["Some of these results are doubtful; see the notes after them."], "phases": {"polar orthorhombic (Pca2₁)": {"mean_static_permittivity": {"r²SCAN+rVV10": 37.5, "r²SCAN": 38.7, "HSE06": 37.7}, "static_permittivity_11_22_33": {"r²SCAN+rVV10": [25.3, 35.4, 51.8], "r²SCAN": [25.8, 37.9, 52.2], "HSE06": [25.0, 36.8, 51.4]}, "mean_optical_permittivity": {"r²SCAN+rVV10": 5.03, "r²SCAN": 5.0, "HSE06": 4.63}, "e33_C_per_m2": {"r²SCAN+rVV10": -0.15, "r²SCAN": 0.0, "HSE06": 0.19}, "e31_C_per_m2": {"r²SCAN+rVV10": 1.78, "r²SCAN": 1.0, "HSE06": 0.75}, "e32_C_per_m2": {"r²SCAN+rVV10": -0.67, "r²SCAN": -0.69, "HSE06": -0.53}, "e15_C_per_m2": {"r²SCAN+rVV10": 0.5, "r²SCAN": 0.4, "HSE06": 0.36}, "e24_C_per_m2": {"r²SCAN+rVV10": 1.42, "r²SCAN": 1.66, "HSE06": 1.75}, "d33_pm_per_V": {"r²SCAN+rVV10": 0.8, "r²SCAN": 2.9, "HSE06": 6.4}, "d31_pm_per_V": {"r²SCAN+rVV10": 12.1, "r²SCAN": 8.4, "HSE06": 8.4}, "d32_pm_per_V": {"r²SCAN+rVV10": -7.1, "r²SCAN": -6.3, "HSE06": -6.6}, "d15_pm_per_V": {"r²SCAN+rVV10": 13.7, "r²SCAN": 10.8, "HSE06": 9.4}, "d24_pm_per_V": {"r²SCAN+rVV10": 33.0, "r²SCAN": 49.0, "HSE06": 71.6}, "d33f_pm_per_V": {"r²SCAN+rVV10": 0.82, "r²SCAN": 2.12, "HSE06": 4.75}, "C11_C22_C33_GPa": {"r²SCAN+rVV10": [287, 359, 348], "r²SCAN": [284, 352, 336], "HSE06": [284, 364, 335]}, "C23_C13_C12_GPa": {"r²SCAN+rVV10": [127, 95, 135], "r²SCAN": [124, 88, 128], "HSE06": [125, 80, 125]}, "C44_C55_C66_GPa": {"r²SCAN+rVV10": [51, 49, 64], "r²SCAN": [41, 48, 62], "HSE06": [34, 49, 62]}, "Hill_bulk_and_shear_moduli_GPa": {"r²SCAN+rVV10": [185, 69], "r²SCAN": [177, 65], "HSE06": [170, 62]}, "gap_eV": {"r²SCAN+rVV10": 3.28, "r²SCAN": 3.28, "HSE06": 4.63}, "lattice_constants_A": {"r²SCAN+rVV10": [5.255, 5.154, 5.156], "r²SCAN": [5.275, 5.163, 5.172], "HSE06": [5.26, 5.146, 5.157]}, "no_value": {"PBEsol": "It distorted past our own limits for counting it as that phase, or changed its variant. It ended 0.35 Å rms from the pure polar phase, with 5 atoms over 0.7 Å from its sites, and 48% of the way to the tetragonal phase.", "LDA": "It relaxed to a structure nearer to the tetragonal phase. It ended 0.39 Å rms from the pure tetragonal phase, with 5 atoms over 0.7 Å from its sites, and 20% of the way to the polar phase."}, "what_explains_them_in_r²SCAN+rVV10": {"volume_per_cation_site_A3": 34.91, "density_g_per_cm3": 5.969, "by_element": {"La": {"coordination": 7.4, "bond_A": 2.429, "bader_charge_e": 2.15, "mean_born_charge_e": 4.29, "shift_against_O_pm_per_MV_per_cm": 7.51, "shift_against_O_pm_per_percent_of_strain": -1.6}, "Zr": {"coordination": 6.5, "bond_A": 2.143, "bader_charge_e": 2.68, "mean_born_charge_e": 5.37, "shift_against_O_pm_per_MV_per_cm": 8.36, "shift_against_O_pm_per_percent_of_strain": -0.01}, "Ti": {"coordination": 5.1, "bond_A": 1.949, "bader_charge_e": 2.32, "mean_born_charge_e": 4.94, "shift_against_O_pm_per_MV_per_cm": 7.02, "shift_against_O_pm_per_percent_of_strain": -0.79}, "O": {"coordination": 3.2, "bond_A": 2.141, "bader_charge_e": -1.34, "mean_born_charge_e": -2.69}}, "largest_shear_stress_that_the_held_shape_leaves_GPa": 1.2, "anions'_mean_polar_shift_A": 0.17, "vacancies'_and_guest_anions'_sites": [{"what": "anion vacancy", "bonded_sites": ["Ti", "Ti", "Zr"], "nearest_dopant_A": 2.1, "nearest_vacancy_A": 6.3}, {"what": "anion vacancy", "bonded_sites": ["Zr", "Zr", "Zr", "Zr"], "nearest_dopant_A": 4.2, "nearest_vacancy_A": 6.3}], "effective_polar_frequency_per_cm": 233, "ions'_part_of_the_permittivity_33": {"linear": 46.8, "between fields of ±1 MV/cm": 159.6}, "with_the_ions_clamped": {"e33_C_per_m2": 0.39, "C33_GPa": 416}, "ions'_part_of_e33_C_per_m2": {"linear": -0.54, "between strains of ±0.5%": -0.54}}}, "tetragonal (P4₂/nmc)": {"mean_static_permittivity": {"r²SCAN+rVV10": 35.4, "r²SCAN": 36.4, "PBEsol": 36.7, "LDA": 33.8, "HSE06": 35.4}, "static_permittivity's_principal_values": {"r²SCAN+rVV10": [29.6, 33.2, 43.3], "r²SCAN": [30.6, 34.9, 43.8], "PBEsol": [31.2, 34.9, 44.2], "LDA": [28.7, 34.7, 38.1], "HSE06": [28.9, 36.8, 40.3]}, "mean_optical_permittivity": {"r²SCAN+rVV10": 5.04, "r²SCAN": 5.01, "PBEsol": 5.51, "LDA": 5.51, "HSE06": 4.65}, "Hill_bulk_and_shear_moduli_GPa": {"r²SCAN+rVV10": [193, 49]}, "gap_eV": {"r²SCAN+rVV10": 3.7, "r²SCAN": 3.72, "PBEsol": 3.27, "LDA": 3.25, "HSE06": 5.06}, "lattice_constants_A": {"r²SCAN+rVV10": [5.187, 5.193, 5.147], "r²SCAN": [5.202, 5.205, 5.16], "PBEsol": [5.168, 5.177, 5.133], "LDA": [5.123, 5.135, 5.092], "HSE06": [5.182, 5.189, 5.147]}, "share_of_Hf_and_Zr_with_eight_bonds_of_those_that_vacancies_allow": {"r²SCAN+rVV10": 0.46, "r²SCAN": 0.41, "PBEsol": 0.46, "LDA": 0.51, "HSE06": 0.41}, "what_explains_them_in_r²SCAN+rVV10": {"volume_per_cation_site_A3": 34.66, "density_g_per_cm3": 6.012, "by_element": {"La": {"coordination": 7.7, "bond_A": 2.441, "bader_charge_e": 2.15, "mean_born_charge_e": 4.23, "shift_against_O_pm_per_MV_per_cm": 1.28}, "Zr": {"coordination": 6.7, "bond_A": 2.154, "bader_charge_e": 2.69, "mean_born_charge_e": 5.41, "shift_against_O_pm_per_MV_per_cm": 1.58}, "Ti": {"coordination": 4.2, "bond_A": 1.879, "bader_charge_e": 2.32, "mean_born_charge_e": 4.95, "shift_against_O_pm_per_MV_per_cm": 1.43}, "O": {"coordination": 3.2, "bond_A": 2.148, "bader_charge_e": -1.34, "mean_born_charge_e": -2.7}}, "largest_shear_stress_that_the_held_shape_leaves_GPa": 0.3, "anions'_mean_tetragonal_shift_along_a_b_c_A": [0.16, 0.12, 0.01], "vacancies'_and_guest_anions'_sites": [{"what": "anion vacancy", "bonded_sites": ["Zr", "Zr", "Zr", "Zr"], "nearest_dopant_A": 4.2, "nearest_vacancy_A": 6.6}, {"what": "anion vacancy", "bonded_sites": ["Zr", "Zr", "Zr", "Zr"], "nearest_dopant_A": 4.4, "nearest_vacancy_A": 6.6}], "effective_polar_frequency_per_cm": 242, "ions'_part_of_the_permittivity_33": {"linear": 36.9, "between fields of ±1 MV/cm": 37.0}}}, "monoclinic (P2₁/c)": {"mean_static_permittivity": {"r²SCAN+rVV10": 23.1, "r²SCAN": 23.7, "PBEsol": 24.1, "LDA": 22.7, "HSE06": 22.8}, "static_permittivity's_principal_values": {"r²SCAN+rVV10": [18.7, 24.5, 26.0], "r²SCAN": [19.3, 25.2, 26.6], "PBEsol": [19.6, 25.3, 27.6], "LDA": [18.3, 23.5, 26.2], "HSE06": [18.9, 24.1, 25.4]}, "mean_optical_permittivity": {"r²SCAN+rVV10": 4.89, "r²SCAN": 4.85, "PBEsol": 5.31, "LDA": 5.32, "HSE06": 4.5}, "Hill_bulk_and_shear_moduli_GPa": {"r²SCAN+rVV10": [178, 77]}, "gap_eV": {"r²SCAN+rVV10": 3.38, "r²SCAN": 3.38, "PBEsol": 2.99, "LDA": 2.98, "HSE06": 4.72}, "lattice_constants_A": {"r²SCAN+rVV10": [5.359, 5.181, 5.231], "r²SCAN": [5.382, 5.199, 5.237], "PBEsol": [5.346, 5.174, 5.221], "LDA": [5.294, 5.133, 5.186], "HSE06": [5.37, 5.192, 5.218]}, "what_explains_them_in_r²SCAN+rVV10": {"angles_deg": [90.0, 90.0, 98.2], "volume_per_cation_site_A3": 35.94, "density_g_per_cm3": 5.797, "by_element": {"La": {"coordination": 6.4, "bond_A": 2.394, "bader_charge_e": 2.15, "mean_born_charge_e": 4.33, "shift_against_O_pm_per_MV_per_cm": 0.93}, "Zr": {"coordination": 6.5, "bond_A": 2.138, "bader_charge_e": 2.67, "mean_born_charge_e": 5.29, "shift_against_O_pm_per_MV_per_cm": 0.72}, "Ti": {"coordination": 5.3, "bond_A": 1.968, "bader_charge_e": 2.33, "mean_born_charge_e": 5.11, "shift_against_O_pm_per_MV_per_cm": 0.9}, "O": {"coordination": 3.2, "bond_A": 2.135, "bader_charge_e": -1.33, "mean_born_charge_e": -2.66}}, "largest_shear_stress_that_the_held_shape_leaves_GPa": 1.0, "vacancies'_and_guest_anions'_sites": [{"what": "anion vacancy", "bonded_sites": ["La", "Ti", "Zr"], "nearest_dopant_A": 2.0, "nearest_vacancy_A": 8.7}, {"what": "anion vacancy", "bonded_sites": ["La", "Zr", "Zr"], "nearest_dopant_A": 2.1, "nearest_vacancy_A": 8.7}], "effective_polar_frequency_per_cm": 309, "ions'_part_of_the_permittivity_33": {"linear": 19.4, "between fields of ±1 MV/cm": 19.4}}}}, "changes": {"from": "ZrO2, stress-free", "the polar phase's mean static permittivity": {"r²SCAN+rVV10": 12.5, "r²SCAN": 12.9, "HSE06": 12.9, "methods_agree_on_the_sign": "yes"}, "the polar phase's e33, in C/m²": {"r²SCAN+rVV10": 1.51, "r²SCAN": 1.48, "HSE06": 1.6, "methods_agree_on_the_sign": "yes"}, "the polar phase's d33 with its plane clamped, in pm/V": {"r²SCAN+rVV10": 5.25, "r²SCAN": 6.02, "HSE06": 8.31, "methods_agree_on_the_sign": "yes"}, "the tetragonal phase's mean static permittivity": {"r²SCAN+rVV10": -13.3, "r²SCAN": -20.4, "PBEsol": -14.8, "LDA": -6.4, "HSE06": -16.9, "methods_agree_on_the_sign": "yes"}, "the monoclinic phase's mean static permittivity": {"r²SCAN+rVV10": 3.3, "r²SCAN": 3.6, "PBEsol": 3.5, "LDA": 3.2, "HSE06": 3.6, "methods_agree_on_the_sign": "yes"}}, "r²SCAN+rVV10_structure_of_the_polar_phase": {"cell_A": [[10.51, 0.0, 0.0], [0.0, 10.308, 0.0], [0.0, 0.0, 10.311]], "fractional_positions": {"La": "0.0050 0.0141 0.0034; 0.4965 0.5052 0.4954; 0.4956 0.2486 0.2444; 0.2514 0.5079 0.7544", "Zr": "0.9874 0.9873 0.5031; 0.9995 0.7584 0.7611; 0.0044 0.7346 0.2516; 0.9725 0.5088 0.9867; 0.9921 0.4911 0.4996; 0.0139 0.2580 0.7509; 0.0022 0.2471 0.2537; 0.7603 0.9982 0.7473; 0.7657 0.9871 0.2606; 0.7519 0.7670 0.0122; 0.7369 0.7548 0.5108; 0.7647 0.4838 0.2588; 0.7363 0.2629 0.9981; 0.7350 0.2487 0.4995; 0.4873 0.9890 0.9974; 0.4909 0.9929 0.5041; 0.5174 0.7562 0.2477; 0.4887 0.5030 0.0007; 0.5155 0.2691 0.7521; 0.2620 0.9934 0.7443; 0.2625 0.9762 0.2617; 0.2473 0.7623 0.9937; 0.2270 0.7566 0.5044; 0.2513 0.5021 0.2428; 0.2635 0.2394 0.9790; 0.2356 0.2527 0.4974", "Ti": "0.7712 0.4729 0.7336; 0.5085 0.7695 0.7462", "O": "0.8591 0.8711 0.8767; 0.8825 0.8533 0.6279; 0.8596 0.8513 0.3818; 0.8863 0.8591 0.1342; 0.8552 0.6174 0.8500; 0.8264 0.5850 0.5920; 0.9083 0.5967 0.3527; 0.8418 0.6191 0.1076; 0.8638 0.3689 0.8660; 0.8849 0.3588 0.6280; 0.8672 0.3509 0.3793; 0.8902 0.3739 0.1247; 0.9129 0.1111 0.8212; 0.8220 0.0876 0.5765; 0.9312 0.0838 0.3326; 0.8249 0.1239 0.1053; 0.6111 0.8662 0.8694; 0.6373 0.8979 0.6208; 0.6126 0.8765 0.3776; 0.6410 0.9015 0.1222; 0.6040 0.6592 0.6463; 0.6601 0.6379 0.3551; 0.5899 0.6595 0.0773; 0.6249 0.4210 0.8619; 0.6489 0.3802 0.6301; 0.6335 0.3790 0.3695; 0.6367 0.4008 0.1128; 0.6735 0.1571 0.8259; 0.5665 0.1550 0.5833; 0.6749 0.1299 0.3495; 0.5732 0.1573 0.0499; 0.3612 0.8757 0.8777; 0.3955 0.8661 0.6374; 0.3585 0.8382 0.3802; 0.3938 0.8543 0.1240; 0.4417 0.6354 0.8453; 0.3356 0.6267 0.5880; 0.4122 0.5988 0.2932; 0.3204 0.5973 0.0603; 0.3865 0.3673 0.8800; 0.3798 0.3425 0.6281; 0.3429 0.3687 0.3762; 0.3455 0.3675 0.1169; 0.4098 0.1146 0.8418; 0.3178 0.0865 0.5748; 0.4221 0.0637 0.3341; 0.3227 0.0836 0.0875; 0.1242 0.8785 0.8615; 0.1296 0.8865 0.6232; 0.1056 0.8783 0.3710; 0.1441 0.8527 0.1301; 0.1059 0.6408 0.8936; 0.0748 0.6365 0.6220; 0.1531 0.6317 0.3724; 0.0851 0.5768 0.1417; 0.1092 0.3772 0.8924; 0.1281 0.3806 0.6108; 0.1045 0.3831 0.3520; 0.1631 0.1393 0.8352; 0.0696 0.1463 0.5850; 0.1753 0.1372 0.3358; 0.0998 0.2095 0.0912"}}, "notes_on_the_results": {"doubts": ["In every method the polar cell lies 41 to 42% of the way from the pure phase to the tetragonal phase, so its piezoelectric constants can be far from an undistorted one's.", "The polar phase's ions don't respond linearly to fields of ±1 MV/cm in r²SCAN+rVV10, so its linear values may hold only for much smaller ones.", "The methods disagree widely on the polar phase's e33, in C/m²: from -0.15 to 0.19.", "In every method the tetragonal cell has distorted with the cell's own period, and only 41 to 51% of the Hf and Zr that could have eight bonds keep them. That can halve its permittivity."]}, "run_times": ["one phase's search with PET-MAD, and its r²SCAN+rVV10 relaxations in our DFT code, 6 runs (94 atoms): 1,357 to 7,836 s each on 8 vCPUs (AMD EPYC 9755, Intel Xeon).", "r²SCAN+rVV10 relaxations and responses to fields and strains, for 3 phases, in our DFT code (94 atoms): 3,423 s on 16 vCPUs (AMD EPYC).", "the phases relaxed again in r²SCAN, in our DFT code, with steps from PET-MAD (94 atoms): 288 s on 8 vCPUs (Intel Xeon).", "r²SCAN relaxations and responses to fields and strains, for 3 phases, in our DFT code (94 atoms): 2,875 s on 16 vCPUs (AMD EPYC 9755).", "the phases relaxed again in PBEsol, in our DFT code, with steps from PET-MAD (94 atoms): 121 s on 8 vCPUs (AMD EPYC).", "PBEsol relaxations and responses to fields and strains, for 2 phases, in our DFT code (94 atoms): 687 s on 16 vCPUs (AMD EPYC).", "the phases relaxed again in LDA, in our DFT code, with steps from PET-MAD (94 atoms): 304 s on 8 vCPUs (AMD EPYC).", "LDA relaxations and responses to fields and strains, for 2 phases, in our DFT code (94 atoms): 867 s on 16 vCPUs (AMD EPYC 9755).", "HSE06 relaxations and responses to fields and strains, for 3 phases, in our DFT code (94 atoms): 428 s on one H100."]}